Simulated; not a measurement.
{"formula": "Y3Ir2PdIn3", "space_group": "P-62m", "property": "optical response and colour of a metal", "method": {"name": "r²SCAN", "program": "dft", "known_error": "In our tests on 21 metals, its reflectance near 633 nm missed the measured one by 4 percentage points in the median, but by 19 to 28 in copper, TiN and AuAl₂, and in an earlier test by 38 in VN."}, "notes": ["The spectrum is that of independent particles, without local fields or spin–orbit coupling. The free electrons' damping isn't calculated, but taken as 0.1 eV. The transitions between bands are smeared by 0.1 eV, and their lifetimes, which would smooth peaks and dips, are left out.", "A reflectance is a flat surface's at normal incidence, and the colour is that of its mirror reflection in daylight. They and ε are means over polarisations. The film is free-standing and has that mean ε, and the sunlight is AM1.5G. The sphere is far smaller than the wavelength, and a value for a range is a mean over photon energy. The dip is the lowest clear local minimum from 390 to 750 nm, and its place is only rough.", "The lowest plasmon is taken as the first energy at which ε₁ rises through zero with an ε₂ under 2, or under 5 if that zero is sharp. The strongest peak of energy loss can lie far higher. Over 8 eV ε₁ often grazes zero, so the plasmon can be many eV wide, and another zero could have counted. Its energy hasn't been tested against measurement."], "values": {"unscreened_plasma_energy_of_free_electrons_eV": 3.92, "least_unscreened_plasma_energy_over_polarisations_eV": 3.12, "polarisation_of_plasmon_and_onset": "along c", "lowest_plasmon_eV": 13.74, "interband_onset_eV": null, "reflectance_percent": {"450 nm": 50, "550 nm": 50, "633 nm": 46, "650 nm": 46}, "permittivity_at_633_nm": {"ε1": 1.4, "ε2": 14}, "dip_in_reflectance": {"wavelength_nm": 640, "reflectance_percent": 46}, "interband_ε2": {"0.5 eV": 59, "0.75 eV": 50, "1 eV": 34, "1.25 eV": 27, "1.5 eV": 21, "2 eV": 14, "3 eV": 14, "5 eV": 6.7}, "colour_CIELAB": {"L*": 76, "a*": -3, "b*": -1, "C*": 4}, "sunlight_absorbed_by_an_opaque_piece_percent": 41, "daylight_through_a_10_nm_film_percent": 27, "width_of_hyperbolic_range_eV": 0.0, "absorption_of_a_small_sphere_in_water_um2_per_um3": {"400 to 700 nm": 17, "700 to 1350 nm": 6.1}, "mean_interband_ε2_from_800_to_2500_nm": 36}, "structure": {"cell": {"a": 7.523, "c": 3.911}, "sites": [["Y", "3f", 0.4131, 0, 0], ["Ir", "2d", "1/3", "2/3", 0.5], ["Pd", "1a", 0, 0, 0], ["In", "3g", 0.7432, 0, 0.5]], "relaxed_in": "r²SCAN", "starting_structure": "a calculated one from the Open Quantum Materials Database"}, "ground_state": {"method": "r²SCAN", "program": "dft", "energy_above_hull_meV_per_atom": 0, "magnetic_order": "none"}, "notes_on_the_results": {"notes": ["The free electrons' plasma energy is 3.92 eV (3.1 across c and 5.2 along c). The plasmon is given for light polarised along c, where the crystal conducts best. That polarisation's ε₁ first rises through zero at 2.02 eV, but with an ε₂ of 15 that is too damped to count as a plasmon. The lowest zero that is sharp, or has little loss, is the plasmon at 13.74 eV.", "Up to 8 eV, the mean ε₂ of the transitions between bands has a local peak of 18 at 2.3 eV. For light polarised along c, the ε₂ of the transitions between bands is already over 1 at 0.3 eV, the lowest energy that is looked at, so no onset is given. A clear window, in which it stays under 1 just above the plasmon, is looked for only where the plasmon lies under 5 eV.", "At 633 nm, by axis, ε is 2.6 + 13i across c and −0.84 + 15i along c. Depending on the polarisation, it reflects 44% across c and 50% along c, a contrast of 6 points.", "Between 0.5 and 5 eV, a small sphere of it in water absorbs with its most prominent peak at 1.84 eV, where its cross-section for each volume is 15 μm² per μm³ and ε is −2.1 + 11i for the polarisation that absorbs most. By 5 eV that cross-section has risen further, to 77. The sphere's plasmon needs ε₁ near −3.5 and a small ε₂.", "From 1.89 eV to 2.02 eV, ε₁ is negative for one polarisation and positive for another. But to count as hyperbolic it has to be larger in size than ε₂ in both, and no such range is 0.05 eV wide. Within that stretch it comes nearest at 1.91 eV, where ε is 1.1 + 12i across c and −1.3 + 16i along c."]}, "run_times": {"this_property": ["r²SCAN single point with independent-particle optics (9 atoms, 396 k-points, 150 bands, k·p interpolation between the k-points): 1.9 min on 4 vCPUs (AMD EPYC)."]}}